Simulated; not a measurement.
{"formula": "NaZn2(HPO4)(PO4)", "space_group": "P-1", "property": "elastic stiffness", "method": {"name": "r²SCAN, from the stresses under strains of about 1% with the atoms relaxed, at 0 K", "program": "dft", "known_error": "In our tests of r²SCAN on semiconductors and insulators without moments, the bulk modulus was typically 6% from the measured one (167 crystals), and the shear modulus 4%, mostly too high (57)."}, "notes": ["The constants are the independent ones, in Voigt's notation, with x along a and y in the plane of a and b.", "The first three moduli are a polycrystal's, as Hill's means of Reuss's and Voigt's bounds, and they give the sound speeds and the Debye temperature. The hydrostatic bulk modulus is a single crystal's, in the limit of zero pressure. The minimum conductivity is Cahill's estimate of what vibrations alone would carry in the same solid fully disordered, at high temperature, and isn't the crystal's.", "An elastically stable crystal can still have unstable vibrations.", "The remaining notes are on the crystal's structure and ground state.", "The gap in r²SCAN is typically 20 to 30% too narrow, by our tests."], "values": {"bulk_modulus_GPa": 45.5, "shear_modulus_GPa": 21.6, "young_modulus_GPa": 55.9, "poisson_ratio": 0.3, "elastically_stable": true, "elastic_constants_GPa": {"C11": 98.2, "C12": 30.6, "C13": 30.6, "C22": 75.0, "C23": 30.4, "C33": 64.8, "C44": 23.5, "C55": 23.5, "C66": 18.8, "C14": 4.8, "C15": -1.7, "C16": 1.5, "C24": 6.0, "C25": 0.3, "C26": 10.9, "C34": -0.4, "C35": 0.0, "C36": 0.9, "C45": 3.9, "C46": 6.3, "C56": 1.2}, "density_g_per_cm3": 3.2, "hydrostatic_bulk_modulus_GPa": 44.3, "bulk_modulus_bounds_GPa": [44.3, 46.8], "shear_modulus_bounds_GPa": [20.2, 22.9], "universal_anisotropy_index": 0.72, "bulk_over_shear_modulus": 2.11, "young_moduli_along_x_y_z_GPa": [78.3, 51.8, 47.8], "linear_compressibilities_along_x_y_z_per_TPa": [4.84, 8.52, 9.21], "longitudinal_sound_speed_km_per_s": 4.82, "transverse_sound_speed_km_per_s": 2.6, "mean_sound_speed_km_per_s": 2.9, "debye_temperature_K": 369, "minimum_lattice_thermal_conductivity_W_per_m_K": 1.0}, "structure": {"cell": {"a": 5.107, "b": 8.599, "c": 8.774, "alpha": 96.76, "beta": 100.57, "gamma": 106.01}, "sites": [["Na", "2i", 0.0881, 0.3126, 0.3073], ["Zn", "2i", 0.1729, 0.8826, 0.1071], ["Zn", "2i", 0.2759, 0.3874, 0.7386], ["H", "2i", 0.4164, 0.9292, 0.6244], ["P", "2i", 0.3436, 0.7436, 0.4194], ["P", "2i", 0.408, 0.25, 0.06], ["O", "2i", 0.0896, 0.5937, 0.3469], ["O", "2i", 0.2244, 0.1153, 0.1297], ["O", "2i", 0.2258, 0.2376, 0.8911], ["O", "2i", 0.2941, 0.814, 0.5834], ["O", "2i", 0.3078, 0.7719, 0.9487], ["O", "2i", 0.368, 0.8804, 0.3205], ["O", "2i", 0.3881, 0.3049, 0.551], ["O", "2i", 0.4394, 0.4133, 0.1619]], "relaxed_in": "r²SCAN", "starting_structure": "a measured one from the Crystallography Open Database"}, "ground_state": {"method": "r²SCAN", "program": "dft", "energy_above_hull_meV_per_atom": 0, "magnetic_order": "none"}, "run_times": {"this_property": ["r²SCAN relaxation in a fixed cell for the elastic constants, 13 runs (28 atoms, 60 k-points): from 13 s (2 steps) to 38 s (8 steps) on 16 vCPUs (AMD EPYC), summing to 6.5 min."]}}